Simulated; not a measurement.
{"formula": "CrPt9Sn2", "space_group": "P4/mmm", "property": "relaxed structure and formation energy", "method": {"name": "r²SCAN", "program": "our DFT code", "known_error": "On magnetic metals in our tests, it missed measured formation enthalpies by 0.08 eV per atom and volumes by 2% on average. Its competing phases and elements may have used any of our builds. Put on one zero, their energies agreed within 0.13 meV per atom in nine of ten, but about one magnetic run in fifty ended in another state."}, "notes": ["A learned potential took the relaxation's first steps, and DFT finished it. No distortion of lower symmetry was looked for, except any that an order of spins or orbitals brings, so the crystal may be unstable against one.", "The values with spin–orbit coupling rest on a further run, with no atom moved and the spins started along c. All the others leave it out. In our tests on six compounds, our DFT code and VASP differed by 0.01 eV per atom on average in the coupling's effect on the formation energy.", "The hull is built from a list of measured and predicted phases of these elements, in the same method. Most of those were relaxed by a learned potential and then loosely by DFT, which in a few left the potential's cell as it was.", "In our tests the cohesive energies of 22 transition metals missed by 0.4 eV per atom on average, and a compound carries its elements' errors in proportion.", "The states at the Fermi level are averaged over about 0.1 eV.", "A label such as Pt1 counts that element's sites, in the structure's order.", "Our list of phases has no other structure of this formula, so none was compared.", "r²SCAN puts the magnetic metals Cr, Fe and Co too low in energy beside many of their compounds, so one that has been made can seem unstable, most of all where that element is among its competing phases. In our tests, the formation energies of CoSb, Co₂P, Zr₂Co, HfCo₂, FeGe, FeSi and Cr₃Si lay about 0.1 to 0.2 eV per atom above measured ones, but those of Pt's alloys with Cr or Fe (CrPt₃, FePt, FePt₃ and Fe₃Pt) lay about as far below. r²SCAN puts grey tin, the reference for Sn, about 0.1 eV per atom too far below white tin, the metal (against the real difference in Mehl et al., arXiv:2010.07168). So a metal's formation energy can be about 0.1 eV too high for each Sn atom, as our fit to measured intermetallics also finds, with a wide scatter. That changes its energy above the hull only where elemental Sn is a competing phase.", "r²SCAN can give a metal moments that are too large, or that the real one lacks, and can choose the wrong order."], "structure": {"cell": {"a": 3.98, "c": 11.984}, "sites": [["Cr", "1a", 0, 0, 0], ["Pt", "1c", 0.5, 0.5, 0], ["Pt", "2e", 0, 0.5, 0.5], ["Pt", "2h", 0.5, 0.5, 0.3309], ["Pt", "4i", 0, 0.5, 0.1594], ["Sn", "2g", 0, 0, 0.3277]], "relaxed_in": "r²SCAN", "before_relaxation": {"source": "a calculated one from the Alexandria database", "space_group": "P4/mmm", "cell": {"a": 4.009, "c": 12.074}, "sites": [["Cr", "1a", 0, 0, 0], ["Pt", "1c", 0.5, 0.5, 0], ["Pt", "2e", 0, 0.5, 0.5], ["Pt", "2h", 0.5, 0.5, 0.3299], ["Pt", "4i", 0, 0.5, 0.1578], ["Sn", "2g", 0, 0, 0.3283]]}}, "values": {"formation_energy_eV_per_atom": -0.351, "energy_above_hull_meV_per_atom": 22, "cohesive_energy_eV_per_atom": 5.45, "band_gap_eV": 0.0, "states_at_fermi_level_per_eV_per_atom": 0.94, "unenhanced_sommerfeld_coefficient_mJ_per_K2_per_mol_of_atoms": 2.2, "density_g_per_cm3": 17.89, "volume_Å3_per_atom": 15.82, "magnetic_order": "ferromagnetic", "kind_of_order_is_decided_in_this_method": true, "net_moment_μB_per_formula_unit": 3.23, "formation_energy_with_spin_orbit_eV_per_atom": -0.322, "band_gap_with_spin_orbit_eV": 0.0, "states_at_fermi_level_with_spin_orbit_per_eV_per_atom": 0.84, "dimensions_of_bonding": 3, "is_polar": false, "nearest_neighbours_Å": {"Cr–Pt": 2.76, "Pt–Pt": 2.76, "Pt–Sn": 2.81}, "neighbours": {"Cr": "12 Pt (8 at 2.76 and 4 at 2.81 Å) [cuboctahedron]", "Pt1": "8 Pt at 2.76 Å and 4 Cr at 2.81 Å [cuboctahedron]", "Pt2": "8 Pt (4 at 2.81 and 4 at 2.84 Å) and 4 Sn at 2.87 Å [cuboctahedron]", "Pt3": "4 Sn at 2.81 Å and 8 Pt (4 at 2.84 and 4 at 2.86 Å) [cuboctahedron]", "Pt4": "2 Cr at 2.76 Å, 8 Pt (2 at 2.76, 4 at 2.81 and 2 at 2.86 Å) and 2 Sn at 2.83 Å [cuboctahedron]", "Sn": "12 Pt (4 at 2.81, 4 at 2.83 and 4 at 2.87 Å) [cuboctahedron]"}, "shortest_distances_of_other_pairs_Å": {"Cr–Sn": 3.93, "Cr–Cr": 3.98, "Sn–Sn": 3.98}, "lowest_mixture_of_other_formulas": [{"formula": "Pt3Sn", "space_group": "Pm-3m", "share_of_atoms": 0.667, "formation_energy_eV_per_atom": -0.393, "structure_is_from": "the Materials Project"}, {"formula": "CrPt3", "space_group": "Pm-3m", "share_of_atoms": 0.333, "formation_energy_eV_per_atom": -0.334, "structure_is_from": "the Materials Project"}], "energy_above_that_mixture_meV_per_atom": 22}, "notes_on_the_results": {"notes": ["The formation energy is relative to antiferromagnetic bcc Cr, fcc Pt and grey Sn."]}, "run_times": {"relaxation_and_ground_state": ["The learned potential PET-OMat, first guess at the structure, which DFT may not use (12 atoms): 8 s on 4 vCPUs (Intel Xeon).", "Our DFT code, r²SCAN single point, 2 runs (12 atoms, spin-polarised): 14 s (50 k-points) and 17 s (256 k-points, light settings) on 4 vCPUs (AMD EPYC).", "Our DFT code, r²SCAN single point, 9 runs (spin-polarised): from 11 s (24 atoms, 128 k-points, light settings) to 59 s (48 atoms, 64 k-points, light settings) on 16 vCPUs (AMD EPYC), summing to 3.8 min.", "Our DFT code, r²SCAN relaxation (12 atoms, 196 k-points, spin-polarised, 5 steps): 14 s on 16 vCPUs (AMD EPYC).", "Our DFT code, r²SCAN single point with band energies (12 atoms, 648 k-points, bands at 126 k-points, spin-polarised): 29 s on 16 vCPUs (AMD EPYC).", "Our DFT code, r²SCAN single point with density of states (12 atoms, 150 k-points, 1,200-point k-mesh for the density of states, spin-polarised): 23 s on 16 vCPUs (AMD EPYC).", "Our DFT code, r²SCAN+SOC single point with density of states (12 atoms, 150 k-points, 1,200-point k-mesh for the density of states): 50 s on 16 vCPUs (AMD EPYC).", "Together these used 94 vCPU-minutes."]}}